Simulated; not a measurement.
{"formula": "Mn2Ni4Zn3", "space_group": "P-3m1", "property": "magnetic moments under pressure", "method": {"name": "r²SCAN, from cells of slightly less and more volume with the shape and atoms relaxed, at 0 K", "program": "dft", "known_error": "In our tests of r²SCAN on three strongly magnetic metals, the net moment's fall with pressure was within 12% of the measured one in two of them, but three times too small in YFe₂, and in 29 crystals whose d ln m/d ln V was 1 or more, another meta-GGA found no magnetic order in half, and typically differed by a factor of two in the rest."}, "notes": ["The remaining notes are on the crystal's structure and ground state.", "r²SCAN can give a metal moments that are too large, or that the real one lacks, and can choose the wrong order."], "caution": "The crystal's structure or ground state is in some doubt; see the notes after the results.", "structure": {"cell": {"a": 4.066, "c": 7.568}, "sites": [["Mn", "2d", "1/3", "2/3", 0.2182], ["Ni", "2c", 0, 0, 0.3306], ["Ni", "2d", "1/3", "2/3", 0.891], ["Zn", "1a", 0, 0, 0], ["Zn", "2d", "1/3", "2/3", 0.5662]], "relaxed_in": "r²SCAN", "starting_structure": "a calculated one from the Alexandria database"}, "values": {"log_moment_slope_with_log_volume": 0.49, "hydrostatic_bulk_modulus_GPa": 151}, "ground_state": {"method": "r²SCAN", "program": "dft", "energy_above_hull_meV_per_atom": 31, "magnetic_order": "ferromagnetic"}, "notes_on_the_results": {"notes": ["With 2% less and more volume (steps of 0.02 in ln V), and the shape and atoms relaxed, in the same magnetic order, the pressure changes by +3.17 and −2.89 GPa, which is a bulk modulus of 151 GPa. Each 1% of volume changes a by 0.32% and c by 0.35%.", "The integral of the spin density's size, which is 1.16 μB per atom, changes by −0.99% when squeezed and by +0.98% when stretched, so d ln m/d ln V is 0.49. The net moment changes by −0.079 and +0.076 μB per formula unit.", "The remaining notes are on the crystal's structure and ground state.", "The crystal's relaxation moved far from the starting structure.", "The crystal's relaxation began in space group C2/m with 9 atoms in the primitive cell, and ended within 0.03 Å of the higher symmetry of space group P-3m1."]}, "run_times": {"this_property": ["r²SCAN relaxation in a fixed cell, 9 runs (9 atoms, 768 k-points, spin-polarised): from 43 s (2 steps) to 97 s (3 steps) on 16 vCPUs (Intel Xeon), summing to 8.5 min."]}}